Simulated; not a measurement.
{"formula": "Cu3SnF8", "space_group": "C222", "property": "magnetic ground state among collinear orders", "method": {"name": "r²SCAN+U (U = 3 eV on Cu)", "program": "dft", "known_error": "It can choose the wrong order, or give one to a crystal that really has none, and on three antiferromagnets of divalent Cu in our tests, r²SCAN with a U made the strongest coupling 1.3 to 1.9 times the measured one. Its competing phases and elements may have used any of our builds. Put on one zero, their energies agreed within 0.13 meV per atom in nine of ten, but about one magnetic run in fifty ended in another state."}, "notes": ["The moments are spins alone, and a site's is that within a sphere whose radius is about 0.4 of its atom's shortest bond.", "A label such as Cu1 counts that element's sites, in the structure's order.", "The values with spin–orbit coupling rest on a further run, with no atom moved and the spins started along c. All the others leave it out."], "caution": "Some of these results are doubtful; see the notes after them.", "structure": {"cell": {"a": 5.45, "b": 10.132, "c": 6.373}, "sites": [["Cu", "2a", 0, 0, 0], ["Cu", "4k", 0.25, 0.25, 0.7751], ["Sn", "2d", 0, 0, 0.5], ["F", "4g", 0, 0.1855, 0], ["F", "4h", 0, 0.1962, 0.5], ["F", "8l", 0.2561, 0.4882, 0.7288]], "relaxed_in": "r²SCAN+U (U = 3 eV on Cu)", "starting_structure": "a calculated one from the Alexandria database"}, "values": {"magnetic_order": "ferromagnetic", "kind_of_order_is_decided_in_this_method": true, "net_moment_μB_per_formula_unit": 1.0, "magnetisation_T": 0.066, "site_moments_μB": {"Cu1": 0.63, "Cu2": 0.1, "F1": 0.06}, "spin_polarisation_at_fermi_level_percent": -100, "whole_band_gap_of_the_insulating_spin_eV": 1.22, "with_spin_orbit": {"sizes_of_spin_moments_μB": {"Cu": {"from": 0.09, "to": 0.62}}, "net_spin_moment_μB_per_formula_unit": 0.99}, "without_it_on_the_same_k_points": {"sizes_of_spin_moments_μB": {"Cu": {"from": 0.1, "to": 0.63}}, "net_spin_moment_μB_per_formula_unit": 1.0}, "list_of_orders": [{"order": "parallel spins", "energy_meV_per_magnetic_atom": 0}, {"order": "spins opposed in half of the Cu1–Cu1 pairs at 5.45 Å, 1/4 at 5.75 Å and none at 6.37 Å", "energy_meV_per_magnetic_atom": 9.5}, {"order": "spins opposed in all of the Cu1–Cu1 pairs at 5.45 Å, half at 5.75 Å and none at 6.37 Å", "energy_meV_per_magnetic_atom": 11.4}, {"order": "spins opposed in none of the Cu1–Cu1 pairs at 5.45 Å, none at 5.75 Å and all at 6.37 Å", "energy_meV_per_magnetic_atom": 13.4}]}, "ground_state": {"method": "r²SCAN+U", "program": "dft", "energy_above_hull_meV_per_atom": 142}, "notes_on_the_results": {"notes": ["By their coarse meshes of k-points, the list's energies can be several meV off.", "The polarisation is averaged over about 0.1 eV, and is negative since it favours the minority spin.", "The lowest calculated mixture of competing phases rests on the fitted energy of Cu, with which that metal's compounds are usually off by 0.1 eV for each of its atoms, and seldom by over 0.3. Alloys and other metal-rich compounds of Cu are left out in r²SCAN+U, and one of them might lower the mixture.", "This is the lowest state found from 13 collinear starts. The list's distances and energies, per magnetic atom, are from rougher runs with fewer k-points, on the structure relaxed from parallel spins. With the two compared states relaxed and with the full k-points, the best other state (spins opposed in none of the pairs at 5.45 Å, all at 5.75 Å and none at 6.37 Å) lies 7.6 meV per magnetic atom higher. The list leaves out further states, from +14.2 up. The atoms that count as magnetic here are 1/3 of the Cu.", "The electrons with a U may settle in several states, and this is the lowest that a search found in this cell.", "The ground state's Fermi level lies about 0.1 eV below a gap of about 0.7 eV, with 1 hole between them for every 12 atoms. It is a half-metal, with its gap in the majority spin.", "The crystal comes out as a metal with its U, which suits insulators: a U favours moments, and an order of charges or orbitals that would open a gap can be missed."]}}